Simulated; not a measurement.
{"formula": "Bi2GaO5", "space_group": "C2/c", "property": "surface energy and work function", "of": {"face": "(0 0 1)", "termination": "Ga, with O at 0.12 Å beneath it as cut"}, "method": {"name": "r²SCAN on a slab", "program": "dft", "known_error": "In our r²SCAN tests, work functions were 0.2 eV too low on average and up to 0.7 (37 faces of 16 crystals), and five elements' mean surface energies within 21% of measurement; compounds' are untested."}, "notes": ["The surface stress is rough: in our test on one face of a metal, it went from 0.8 to 1.9 N/m with the mesh and the thickness.", "The cut breaks 7.4 Bi–O (2.20 to 2.31 Å) and 3.7 Ga–O (1.84 Å) bonds per nm², for the two new faces together.", "The slab is bare and stoichiometric. A learned potential (PET-OMat) chose its cut and starting positions, from which r²SCAN relaxed it, with its middle held. A reconstruction may have been missed, and no other thickness was tried.", "The values leave out spin–orbit coupling."], "caution": "Some of these results are doubtful; see the notes after them.", "structure": {"cell": {"a": 15.566, "b": 6.98, "c": 10.801, "beta": 122.36}, "sites": [["Bi", "8f", 0.0412, 0.2323, 0.4829], ["Bi", "8f", 0.1418, 0.3858, 0.8462], ["Ga", "8f", 0.1932, 0.1028, 0.3017], ["O", "8f", 0.0082, 0.3653, 0.88], ["O", "8f", 0.0942, 0.0259, 0.1156], ["O", "8f", 0.1335, 0.3068, 0.3359], ["O", "8f", 0.1861, 0.3561, 0.6849], ["O", "8f", 0.2128, 0.0905, 0.9326]], "relaxed_in": "r²SCAN", "starting_structure": "a calculated one from the Alexandria database", "slab": {"atoms": 64, "thickness_A": 18.2, "surface_cell": {"a": 6.98, "b": 8.53, "gamma": 114.2}}}, "values": {"surface_energy_J_per_m2": 0.61, "work_function_eV": 5.73, "tensile_surface_stress_averaged_over_directions_N_per_m": -0.4, "outer_atoms_move_out_from_slab_middle_A": {"Ga": -0.93}}, "ground_state": {"method": "r²SCAN", "program": "dft", "energy_above_hull_meV_per_atom": 87, "magnetic_order": "none"}, "notes_on_the_results": {"notes": ["Relaxing forms new Ga–O bonds of 1.97 Å in place of severed ones.", "It moves Ga atoms by up to 1.0 Å, so the values are of a face that has rearranged, and may no longer end as it was cut.", "Relaxed in a learned potential, the crystal itself gains a little by distorting, which may have lowered this surface energy by up to 0.05 J/m².", "The slab has a gap of 0.13 eV, at whose middle the Fermi level is taken.", "Another cut of this face gives 0.54 J/m².", "The remaining notes are on the crystal's structure and ground state.", "The ground state's Fermi level lies about 0.7 eV below a gap of about 2.3 eV, with 4 holes between them for every 32 atoms.", "By the formula's charges, its Bi has a partly filled s shell, so in the real crystal those ions may split into two valences and open a gap. In our tests BaBiO₃, SrBiO₃ and BiO₂ were metals with one Bi site, but had gaps in lower forms with two."]}, "run_times": {"this_property": ["The learned potential PET-OMat, first guess at the structure, which DFT may not use (32 atoms): 10 s on 4 vCPUs (Intel Xeon).", "The learned potential PET-OMat, screening and relaxations of candidate slabs, 5 runs: from 93 s (at most 112 atoms, 1 face) to 8.5 min (at most 112 atoms, 12 faces) on 16 vCPUs, summing to 17 min.", "r²SCAN relaxation in a fixed cell, 6 runs (64 atoms, cell with vacuum): from 2.1 min (30 k-points, 7 steps) to 7.1 min (24 k-points, 14 steps) on 16 vCPUs, summing to 24 min.", "r²SCAN single point (64 atoms, 56 k-points, cell with vacuum): 6 s on one H100 GPU.", "r²SCAN single point, 9 runs: from 84 s (32 atoms, 8×8×8 k-mesh) to 4.1 min (64 atoms, 64 k-points, cell with vacuum) on 16 vCPUs, summing to 22 min.", "r²SCAN single point with band energies, 4 runs (64 atoms, cell with vacuum): from 1.7 min (40 k-points, bands at 14 k-points) to 5.2 min (64 k-points, bands at 13 k-points) on 16 vCPUs (Intel Xeon), summing to 15 min.", "Together these used 21 vCPU-hours and 6 s of an H100.", "These runs were for 6 cuts of its faces together."]}}